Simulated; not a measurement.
{"formula": "ReTcO6", "space_group": "Fm-3m", "property": "plasma frequency and Fermi velocity", "method": {"name": "r²SCAN", "program": "The DFT code and BoltzTraP2 26.3.1", "known_error": "In our tests on 28 metals, its plasma frequencies missed the measured ones by 13% in the median and were mostly too high, most of all in the magnets Fe and FeSn, at 1.7 and 2.6 times the measured."}, "notes": ["BoltzTraP2 interpolated the bands from 455 irreducible k-points. The sums over the Fermi surface are at 300 K, without spin–orbit coupling. The plasma frequency is Drude's, unscreened. All electrons are taken to have one mean free path λ, which isn't calculated. Correlations that make electrons heavier are left out."], "values": {"plasma_frequency_eV": 5.54, "rms_fermi_velocity_1e5_m_per_s": 8.04, "resistivity_times_mean_free_path_1e-16_ohm_m2": 12.9}, "structure": {"cell": {"a": 7.481}, "sites": [["Re", "4a", 0, 0, 0], ["Tc", "4b", 0.5, 0.5, 0.5], ["O", "24e", 0.2491, 0, 0]], "relaxed_in": "r²SCAN", "starting_structure": "a calculated one from the Open Quantum Materials Database"}, "ground_state": {"method": "r²SCAN", "program": "dft", "energy_above_hull_meV_per_atom": 4, "magnetic_order": "none"}, "notes_on_the_results": {"notes": ["On their own k-mesh, these sums have 0.24 states per eV and atom at the Fermi level."]}, "run_times": {"this_property": ["r²SCAN single point with band energies, 3 runs (8 atoms, 432 k-points): from 7 s (bands at 35 k-points) to 11 s (bands at 172 k-points) on 4 vCPUs, summing to 26 s.", "r²SCAN single point with band energies, 4 runs (8 atoms, 432 k-points): from 6 s (bands at 455 k-points) to 10 s (bands at 320 k-points) on 16 vCPUs (Intel Xeon), summing to 31 s.", "BoltzTraP2, band interpolation and Boltzmann transport, 4 runs (8 atoms, 3 bands): from 8 s (73 irreducible k-points) to 10 s (172 irreducible k-points) on 4 vCPUs (AMD EPYC), summing to 36 s.", "Together these used 12 vCPU-minutes."]}}